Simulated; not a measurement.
{"subject": "A step of wet etching: the Si–N bond of Si(NHSiH₃)F₂–NHSiH₃, attacked in water by water, helped by NH₃, with 3 further water molecules", "context": "The cluster is a free molecule that stands for one site of silicon nitride, with no lattice to hold it. The etchant is met in ammonia and the SC-1 clean. Clusters and etchants are crossed systematically, so this needn't be a workable etch, and one step's rate isn't a film's etch rate.", "cluster_smiles": "F[Si:1](F)(N[SiH3])[NH:2][SiH3]", "etchant_smiles": "[OH2:3].N", "numbered_atoms": "1 is the centre, 2 leaves it, and 3 or an atom like it attacks. Protons on N, O, S and halogens are free to move, so the names are of the starting forms.", "total_charge": 0, "method": {"search": "A learned potential (OrbMol-v2), with a correction for the solvent that we fitted to DFT, searched at random for the complexes, intermediates and saddles, with protons passing directly or by way of the other molecules. It kept only paths on which the named etchant breaks the named bond, though a water may bind the centre too, and which leave the cluster's other bonds whole. So an attack by another of the molecules, on another bond or on a capping group may be faster. Most of that search ran on a quicker network that we taught to copy the potential, which then refined the lowest. All structures are closed shells, so no path by way of radicals, or of the solid's own electrons and holes, was searched.", "structures_and_vibrations": "B3LYP-D4 in PySCF, in a C-PCM continuum of water with SMD's radii (but at least 2 Å for metals), then converged the lowest candidates, followed each saddle downhill to both its ends by relaxations in short steps, and gave the vibrations, by differences of its forces. Its basis is def2-SVP on H to F, and def2-TZVP on heavier atoms without the main groups' f functions, with diffuse functions on N, chalcogens and halogens. Every structure, vibration and energy here is from DFT or beyond. ", "energies": "Final energies are single points by PySCF, in the def2-TZVPD basis with density fitting, in SMD's continuum of water at 25 °C, with SMD18's radii for Br and I and at least 2 Å for each metal. Elements past Kr have def2's scalar-relativistic core potentials, and there is no other relativity, no spin–orbit coupling and no counterpoise correction. The second continuum is C-PCM, with 1.2 times the van der Waals radii (1.32 Å for H, and at least 2.4 Å for metals) and no surface tensions. The values in a vacuum are on the same structures. There most ions with two or more negative charges don't bind their last electrons, which only the basis holds in. CCSD(T) is a composite estimate of its basis limit in a vacuum, with ωB97M-V's solvation energy added: Hartree–Fock in quadruple zeta, MP2's correlation extrapolated from triple and quadruple zeta (both by PySCF), and Psi4's DLPNO-CCSD(T) less its local MP2 in triple zeta, with its normal cut-offs, but for a tight one on pairs and looser ones on triples. The bases are jun-cc-pV(n+d)Z for H, B to F and Al to Cl, cc-pwCVnZ for the d block, and aug-cc-pwCVnZ less its highest diffuse shell for the heavier p block, with core potentials from Cu on. The d block's outer cores and the heavier p block's d shells are correlated, and other cores are frozen. On 14 small reactions of ours, the local approximation was 0.014 eV (0.6% of their mean size) from canonical CCSD(T) on average, and at most 0.04 eV (3%), and bound every complex a little too weakly.", "charges_and_bond_orders": "Charges, Wiberg's bond orders (both in intrinsic atomic orbitals) and frontier levels are ωB97M-V's in SMD. Atoms are numbered by their lines in that point's own structure, and angles are in degrees.", "free_energies": "A free energy adds to each method's energy the zero-point and thermal terms of a rigid rotor and harmonic oscillator, with Grimme's free-rotor entropy for soft modes, at 1 mol/L. Each state is the lowest arrangement that was found for it, with no symmetry number or entropy of conformers, so values are for one bond. Changes of conformer and of hydrogen bonds, the moves of protons away from an intermediate's centre or within the reactants' and products' complexes, and a metal's uptake of water are all taken to be fast.", "barriers_and_rates": "The barrier is the largest rise in free energy along the path, from the separate reactants, their complex, or any intermediate that is reached before that rise's top. B3LYP-D4, with estimated thermal terms, judges which minima off the path are so reached. But where such a minimum seemed deep enough to raise the barrier, and its way in lay within about 30 kJ/mol of that top, ωB97M-V at 25 °C settles it for all methods. Every method's barrier is along the path that is lowest by ωB97M-V, which needn't be its own lowest. Rates are Eyring's, with no tunnelling or recrossing. The continuum is that of pure water at 25 °C at every temperature, which is a rough stand-in for a hot or concentrated bath, and its own entropy is counted in the energy. Bringing molecules together costs a gas's entropy here, so a barrier from the separate reactants probably grows too fast with temperature, by roughly 15 kJ/mol in 100 K, and these rates give no reliable activation energy."}, "known_errors": "These calculations missed their check against measurements, in every method. On 31 measured rates of molecules in water, ωB97M-V's barriers are 13 kJ/mol (17%) off on average, which is over a hundredfold in rate. It orders 49 of 53 clearly different pairs of molecules' rates rightly, but its differences are about as far off as the measured ones are large. Against 19 etch rates of Si, Ge and their compounds, each taken as one site's barrier, it's 27 kJ/mol (30%) off, and orders only 16 of 21 clear pairs rightly, so it doesn't predict selectivities. Its 22 activation energies are 30 kJ/mol (51%) too low on average. No molecule tested an oxidation, fluoride's attack on Si, or any bond of Si or Ge but Si–O, and nothing tested HfO₂, ZrO₂, a low-k film or any III–V compound but AlN. For Si–N bonds, ωB97M-V's barriers are 38 kJ/mol (40%) too low on average against six etch rates of silicon nitride, and they wrongly make it faster than silica in dilute HF. Water's own path also runs in such a bath, so a barrier above water's doesn't mean that this etchant slows the step. In our own tests, three new searches in place of the one, with an earlier and less thorough way of following them up, moved 102 barriers by 4 kJ/mol (6%) on average, 13 of them by over 10, and by at most 26. Converging and vibrating the structures again in a triple-zeta basis on every atom moved 21 smaller cases' barriers by 1.2 kJ/mol (1.4%) on average, and by at most 4. The forces leave out the grid's response. Adding it, on a finer grid, moved 34 structures' free energies by 0.3 kJ/mol on average (0.4% of a typical barrier), and by at most 3.", "separate_reactants": {"about": "The zero of every level is the cluster alone at 1 mol/L, and the etchant together with its waters at 1 mol/L, each in the continuum.", "cluster": {"centre": "Si2", "centre's_charge": 1.96, "centre's_neighbours": [{"atoms": "Si2–N6", "group": "NH(Si), which leaves", "length_ang": 1.686, "bond_order": 0.83, "charge": -1.21, "hydrogen_bonds_accepted": 0}, {"atoms": "Si2–F1", "group": "F", "length_ang": 1.614, "bond_order": 0.62, "charge": -0.58, "hydrogen_bonds_accepted": 0, "angle_from_the_leaving_atom": 106}, {"atoms": "Si2–F3", "group": "F", "length_ang": 1.614, "bond_order": 0.62, "charge": -0.58, "hydrogen_bonds_accepted": 0, "angle_from_the_leaving_atom": 114}, {"atoms": "Si2–N4", "group": "NH(Si)", "length_ang": 1.686, "bond_order": 0.83, "charge": -1.21, "hydrogen_bonds_accepted": 0, "angle_from_the_leaving_atom": 114}], "highest_filled_eV": -10.273, "lowest_empty_eV": 0.793}, "etchant_with_its_waters": {"molecules": "NH₃ + 4 H₂O", "highest_filled_eV": -10.638, "imaginary_modes_counted_as_real_per_cm": ["34i"]}}, "mechanism": "associative: the centre takes a new group, and the bond breaks afterwards", "lowest_path_found": [{"point": "the reactants' complex", "molecules": "Si₃H₈N₂F₂ + NH₃ + 4 H₂O", "free_energy_at_25_C_kJ_per_mol": {"ωB97M-V": 27.4, "PBE0-D3(BJ)": 25.5, "r²SCAN-D4": 23.3, "LC-ωPBE-D3(BJ)": 28.4, "ωB97M-V in C-PCM": 33.3}, "energy_without_thermal_terms_by_ωB97M-V_kJ_per_mol": -31.5, "centre": "Si2", "centre's_charge": 1.94, "centre's_neighbours": [{"atoms": "Si2–N6", "group": "NH(Si), which leaves", "length_ang": 1.686, "bond_order": 0.84, "charge": -1.19, "hydrogen_bonds_accepted": 0}, {"atoms": "Si2–F1", "group": "F", "length_ang": 1.618, "bond_order": 0.61, "charge": -0.58, "hydrogen_bonds_accepted": 0, "angle_from_the_leaving_atom": 113}, {"atoms": "Si2–F3", "group": "F", "length_ang": 1.617, "bond_order": 0.62, "charge": -0.58, "hydrogen_bonds_accepted": 0, "angle_from_the_leaving_atom": 107}, {"atoms": "Si2–N4", "group": "NH(Si)", "length_ang": 1.681, "bond_order": 0.85, "charge": -1.21, "hydrogen_bonds_accepted": 0, "angle_from_the_leaving_atom": 114}]}, {"point": "saddle 1", "what": "Between the two ends of its descents, Si2–O11 forms and H28 moves from O11 to N9.", "unstable_mode_per_cm": "42i", "that_mode_mostly_changes": ["Si2–O11"], "free_energy_at_25_C_kJ_per_mol": {"ωB97M-V": 37.3, "PBE0-D3(BJ)": 41.7, "r²SCAN-D4": 34.5, "LC-ωPBE-D3(BJ)": 41.8, "ωB97M-V in C-PCM": 42.4}, "energy_without_thermal_terms_by_ωB97M-V_kJ_per_mol": -24.9, "centre": "Si2", "centre's_charge": 1.93, "centre's_neighbours": [{"atoms": "Si2–N6", "group": "NH(Si), which leaves", "length_ang": 1.697, "bond_order": 0.81, "charge": -1.2, "hydrogen_bonds_accepted": 0}, {"atoms": "Si2–F1", "group": "F", "length_ang": 1.633, "bond_order": 0.59, "charge": -0.6, "hydrogen_bonds_accepted": 0, "angle_from_the_leaving_atom": 103}, {"atoms": "Si2–F3", "group": "F", "length_ang": 1.617, "bond_order": 0.62, "charge": -0.58, "hydrogen_bonds_accepted": 0, "angle_from_the_leaving_atom": 113}, {"atoms": "Si2–N4", "group": "NH(Si)", "length_ang": 1.695, "bond_order": 0.81, "charge": -1.2, "hydrogen_bonds_accepted": 0, "angle_from_the_leaving_atom": 121}, {"atoms": "Si2–O11", "group": "OH₂", "length_ang": 2.625, "bond_order": 0.1, "charge": -0.76, "hydrogen_bonds_accepted": 1, "angle_from_the_leaving_atom": 83}]}, {"point": "intermediate 1", "what": "an adduct", "molecules": "Si₃H₉N₂OF₂⁻ + NH₄⁺ + 3 H₂O", "free_energy_at_25_C_kJ_per_mol": {"ωB97M-V": -20.3, "PBE0-D3(BJ)": -16.3, "r²SCAN-D4": -24.1, "LC-ωPBE-D3(BJ)": -19.5, "ωB97M-V in C-PCM": -13.4}, "energy_without_thermal_terms_by_ωB97M-V_kJ_per_mol": -97.0, "centre": "Si2", "centre's_charge": 1.86, "centre's_neighbours": [{"atoms": "Si2–N6", "group": "NH(Si), which leaves", "length_ang": 1.734, "bond_order": 0.75, "charge": -1.19, "hydrogen_bonds_accepted": 0}, {"atoms": "Si2–F1", "group": "F", "length_ang": 1.772, "bond_order": 0.4, "charge": -0.61, "hydrogen_bonds_accepted": 1, "angle_from_the_leaving_atom": 89}, {"atoms": "Si2–F3", "group": "F", "length_ang": 1.72, "bond_order": 0.49, "charge": -0.66, "hydrogen_bonds_accepted": 0, "angle_from_the_leaving_atom": 92}, {"atoms": "Si2–N4", "group": "NH(Si)", "length_ang": 1.735, "bond_order": 0.75, "charge": -1.19, "hydrogen_bonds_accepted": 0, "angle_from_the_leaving_atom": 125}, {"atoms": "Si2–O8", "group": "OH", "length_ang": 1.711, "bond_order": 0.62, "charge": -0.85, "hydrogen_bonds_accepted": 2, "angle_from_the_leaving_atom": 118}]}, {"point": "saddle 2", "what": "Between the two ends of its descents, H17 moves from N9 to N6.", "unstable_mode_per_cm": "975i", "that_mode_mostly_changes": ["N9–H17", "N6–H17"], "free_energy_at_25_C_kJ_per_mol": {"ωB97M-V": 8.0, "PBE0-D3(BJ)": 5.5, "r²SCAN-D4": -4.4, "LC-ωPBE-D3(BJ)": 3.9, "ωB97M-V in C-PCM": 16.5}, "energy_without_thermal_terms_by_ωB97M-V_kJ_per_mol": -53.5, "centre": "Si2", "centre's_charge": 1.87, "centre's_neighbours": [{"atoms": "Si2–N6", "group": "NH₂(Si), which leaves", "length_ang": 1.813, "bond_order": 0.58, "charge": -1.05, "hydrogen_bonds_accepted": 0}, {"atoms": "Si2–F1", "group": "F", "length_ang": 1.742, "bond_order": 0.44, "charge": -0.62, "hydrogen_bonds_accepted": 1, "angle_from_the_leaving_atom": 89}, {"atoms": "Si2–F3", "group": "F", "length_ang": 1.726, "bond_order": 0.47, "charge": -0.64, "hydrogen_bonds_accepted": 0, "angle_from_the_leaving_atom": 90}, {"atoms": "Si2–N4", "group": "NH(Si)", "length_ang": 1.722, "bond_order": 0.79, "charge": -1.18, "hydrogen_bonds_accepted": 0, "angle_from_the_leaving_atom": 119}, {"atoms": "Si2–O12", "group": "OH", "length_ang": 1.68, "bond_order": 0.7, "charge": -0.88, "hydrogen_bonds_accepted": 1, "angle_from_the_leaving_atom": 115}], "other_changing_bonds": [{"atoms": "N6–H17", "length_ang": 1.247, "bond_order": 0.48}, {"atoms": "N9–H17", "length_ang": 1.37, "bond_order": 0.37}], "other_imaginary_modes_counted_as_real_per_cm": ["12i"]}, {"point": "intermediate 2", "what": "an adduct", "molecules": "Si₃H₁₀N₂OF₂ + NH₃ + 3 H₂O", "free_energy_at_25_C_kJ_per_mol": {"ωB97M-V": -1.7, "PBE0-D3(BJ)": 0.0, "r²SCAN-D4": -7.6, "LC-ωPBE-D3(BJ)": -2.0, "ωB97M-V in C-PCM": 4.6}, "energy_without_thermal_terms_by_ωB97M-V_kJ_per_mol": -72.3, "centre": "Si2", "centre's_charge": 1.89, "centre's_neighbours": [{"atoms": "Si2–N6", "group": "NH₂(Si), which leaves", "length_ang": 1.998, "bond_order": 0.42, "charge": -0.95, "hydrogen_bonds_accepted": 0}, {"atoms": "Si2–F1", "group": "F", "length_ang": 1.648, "bond_order": 0.58, "charge": -0.6, "hydrogen_bonds_accepted": 0, "angle_from_the_leaving_atom": 86}, {"atoms": "Si2–F3", "group": "F", "length_ang": 1.703, "bond_order": 0.51, "charge": -0.63, "hydrogen_bonds_accepted": 0, "angle_from_the_leaving_atom": 176}, {"atoms": "Si2–N4", "group": "NH(Si)", "length_ang": 1.721, "bond_order": 0.77, "charge": -1.19, "hydrogen_bonds_accepted": 0, "angle_from_the_leaving_atom": 91}, {"atoms": "Si2–O11", "group": "OH", "length_ang": 1.654, "bond_order": 0.72, "charge": -0.91, "hydrogen_bonds_accepted": 1, "angle_from_the_leaving_atom": 87}], "imaginary_modes_counted_as_real_per_cm": ["30i"]}, {"point": "saddle 3", "what": "Between the two ends of its descents, H29 moves from O11 to N9.", "unstable_mode_per_cm": "749i", "that_mode_mostly_changes": ["O11–H29", "N9–H29"], "free_energy_at_25_C_kJ_per_mol": {"ωB97M-V": 9.5, "PBE0-D3(BJ)": 5.9, "r²SCAN-D4": -6.5, "LC-ωPBE-D3(BJ)": 5.2, "ωB97M-V in C-PCM": 14.4}, "energy_without_thermal_terms_by_ωB97M-V_kJ_per_mol": -53.4, "note": "By ωB97M-V, with the thermal terms, it lies under a neighbouring minimum, and so is no barrier from that side.", "centre": "Si2", "centre's_charge": 1.87, "centre's_neighbours": [{"atoms": "Si2–N6", "group": "NH₂(Si), which leaves", "length_ang": 2.045, "bond_order": 0.39, "charge": -0.95, "hydrogen_bonds_accepted": 0}, {"atoms": "Si2–F1", "group": "F", "length_ang": 1.656, "bond_order": 0.56, "charge": -0.6, "hydrogen_bonds_accepted": 0, "angle_from_the_leaving_atom": 84}, {"atoms": "Si2–F3", "group": "F", "length_ang": 1.712, "bond_order": 0.49, "charge": -0.63, "hydrogen_bonds_accepted": 0, "angle_from_the_leaving_atom": 174}, {"atoms": "Si2–N4", "group": "NH(Si)", "length_ang": 1.724, "bond_order": 0.76, "charge": -1.19, "hydrogen_bonds_accepted": 0, "angle_from_the_leaving_atom": 90}, {"atoms": "Si2–O11", "group": "O", "length_ang": 1.63, "bond_order": 0.79, "charge": -0.96, "hydrogen_bonds_accepted": 3, "angle_from_the_leaving_atom": 89}], "other_changing_bonds": [{"atoms": "N9–H29", "length_ang": 1.258, "bond_order": 0.46}, {"atoms": "O11–H29", "length_ang": 1.24, "bond_order": 0.39}]}, {"point": "intermediate 3", "what": "an adduct", "molecules": "Si₃H₉N₂OF₂⁻ + NH₄⁺ + 3 H₂O", "free_energy_at_25_C_kJ_per_mol": {"ωB97M-V": 16.1, "PBE0-D3(BJ)": 16.1, "r²SCAN-D4": 3.4, "LC-ωPBE-D3(BJ)": 14.4, "ωB97M-V in C-PCM": 25.5}, "energy_without_thermal_terms_by_ωB97M-V_kJ_per_mol": -63.3, "centre": "Si2", "centre's_charge": 1.86, "centre's_neighbours": [{"atoms": "Si2–N6", "group": "NH₂(Si), which leaves", "length_ang": 2.109, "bond_order": 0.34, "charge": -0.94, "hydrogen_bonds_accepted": 0}, {"atoms": "Si2–F1", "group": "F", "length_ang": 1.651, "bond_order": 0.57, "charge": -0.61, "hydrogen_bonds_accepted": 0, "angle_from_the_leaving_atom": 83}, {"atoms": "Si2–F3", "group": "F", "length_ang": 1.715, "bond_order": 0.49, "charge": -0.63, "hydrogen_bonds_accepted": 0, "angle_from_the_leaving_atom": 173}, {"atoms": "Si2–N4", "group": "NH(Si)", "length_ang": 1.728, "bond_order": 0.76, "charge": -1.19, "hydrogen_bonds_accepted": 0, "angle_from_the_leaving_atom": 88}, {"atoms": "Si2–O11", "group": "O", "length_ang": 1.607, "bond_order": 0.86, "charge": -1.03, "hydrogen_bonds_accepted": 3, "angle_from_the_leaving_atom": 89}]}, {"point": "saddle 4", "what": "Between the two ends of its descents, Si2–N6 breaks.", "unstable_mode_per_cm": "128i", "that_mode_mostly_changes": ["Si2–N6"], "free_energy_at_25_C_kJ_per_mol": {"ωB97M-V": 14.1, "PBE0-D3(BJ)": 13.9, "r²SCAN-D4": 3.4, "LC-ωPBE-D3(BJ)": 13.1, "ωB97M-V in C-PCM": 24.2}, "energy_without_thermal_terms_by_ωB97M-V_kJ_per_mol": -58.9, "note": "By ωB97M-V, with the thermal terms, it lies under a neighbouring minimum, and so is no barrier from that side.", "centre": "Si2", "centre's_charge": 1.88, "centre's_neighbours": [{"atoms": "Si2–N6", "group": "NH₂(Si), which leaves", "length_ang": 2.337, "bond_order": 0.23, "charge": -0.96, "hydrogen_bonds_accepted": 0}, {"atoms": "Si2–F1", "group": "F", "length_ang": 1.638, "bond_order": 0.59, "charge": -0.6, "hydrogen_bonds_accepted": 0, "angle_from_the_leaving_atom": 80}, {"atoms": "Si2–F3", "group": "F", "length_ang": 1.688, "bond_order": 0.52, "charge": -0.62, "hydrogen_bonds_accepted": 0, "angle_from_the_leaving_atom": 171}, {"atoms": "Si2–N4", "group": "NH(Si)", "length_ang": 1.718, "bond_order": 0.77, "charge": -1.19, "hydrogen_bonds_accepted": 0, "angle_from_the_leaving_atom": 86}, {"atoms": "Si2–O11", "group": "O", "length_ang": 1.596, "bond_order": 0.9, "charge": -1.04, "hydrogen_bonds_accepted": 3, "angle_from_the_leaving_atom": 87}]}, {"point": "the products' complex", "molecules": "Si₂H₆NO₂F₂⁻ + SiH₅N + NH₄⁺ + 2 H₂O", "free_energy_at_25_C_kJ_per_mol": {"ωB97M-V": -42.6, "PBE0-D3(BJ)": -37.9, "r²SCAN-D4": -50.4, "LC-ωPBE-D3(BJ)": -40.8, "ωB97M-V in C-PCM": -39.4}, "energy_without_thermal_terms_by_ωB97M-V_kJ_per_mol": -116.0, "centre": "Si2", "centre's_charge": 1.89, "centre's_neighbours": [{"atoms": "Si2–N6", "group": "NH₂(Si), which leaves", "length_ang": 3.892, "bond_order": 0, "charge": -1.01, "hydrogen_bonds_accepted": 1}, {"atoms": "Si2–F1", "group": "F", "length_ang": 1.726, "bond_order": 0.48, "charge": -0.66, "hydrogen_bonds_accepted": 0}, {"atoms": "Si2–F3", "group": "F", "length_ang": 1.755, "bond_order": 0.43, "charge": -0.62, "hydrogen_bonds_accepted": 1}, {"atoms": "Si2–N4", "group": "NH(Si)", "length_ang": 1.731, "bond_order": 0.76, "charge": -1.19, "hydrogen_bonds_accepted": 0}, {"atoms": "Si2–O11", "group": "OH", "length_ang": 1.677, "bond_order": 0.69, "charge": -0.9, "hydrogen_bonds_accepted": 1}, {"atoms": "Si2–O12", "group": "OH", "length_ang": 1.696, "bond_order": 0.66, "charge": -0.88, "hydrogen_bonds_accepted": 1}]}], "barrier": {"at_25_C_kJ_per_mol": {"ωB97M-V": 37.3, "PBE0-D3(BJ)": 41.7, "r²SCAN-D4": 34.5, "LC-ωPBE-D3(BJ)": 41.8, "ωB97M-V in C-PCM": 42.4}, "range_over_the_methods_kJ_per_mol": 7.9, "that_range_as_percent_of_ωB97M-V's_barrier": 21, "by_ωB97M-V_it_runs": "from the separate reactants to saddle 1", "its_parts_by_ωB97M-V_kJ_per_mol": {"energy_in_a_vacuum": -57.8, "the_continuum": 32.9, "zero_point_energy": 7.3, "thermal_enthalpy": 0.4, "minus_T_times_entropy": 54.5}, "the_same_rise_by_the_structures'_B3LYP-D4_kJ_per_mol": 43.5}, "rates": [{"celsius": 25, "barrier_by_ωB97M-V_kJ_per_mol": 37.3, "log10_of_the_rate_per_second_with_1_mol_per_L_of_etchant": {"ωB97M-V": 6.3, "PBE0-D3(BJ)": 5.5, "r²SCAN-D4": 6.7, "LC-ωPBE-D3(BJ)": 5.5, "ωB97M-V in C-PCM": 5.4}, "log10_of_the_dilute_rate_constant_from_the_separate_reactants_by_ωB97M-V_L_per_mol_s": 6.3}, {"celsius": 80, "barrier_by_ωB97M-V_kJ_per_mol": 47.8, "log10_of_the_rate_per_second_with_1_mol_per_L_of_etchant": {"ωB97M-V": 5.8, "PBE0-D3(BJ)": 5.1, "r²SCAN-D4": 6.2, "LC-ωPBE-D3(BJ)": 5.1, "ωB97M-V in C-PCM": 5.0}}], "another_path": {"mechanism": "associative: the centre takes a new group, and the bond breaks afterwards", "points": ["the reactants' complex", "saddle 1", "intermediate 1", "saddle 2", "intermediate 2", {"point": "saddle 5", "what": "Between the two ends of its descents, Si2–N6 breaks.", "unstable_mode_per_cm": "38i", "that_mode_mostly_changes": ["Si2–N6"], "free_energy_at_25_C_kJ_per_mol": {"ωB97M-V": 13.0, "PBE0-D3(BJ)": 14.8, "r²SCAN-D4": 5.7, "LC-ωPBE-D3(BJ)": 16.5, "ωB97M-V in C-PCM": 17.2}, "energy_without_thermal_terms_by_ωB97M-V_kJ_per_mol": -47.4, "centre": "Si2", "centre's_charge": 1.96, "centre's_neighbours": [{"atoms": "Si2–N6", "group": "NH₂(Si), which leaves", "length_ang": 2.787, "bond_order": 0.1, "charge": -1.01, "hydrogen_bonds_accepted": 0}, {"atoms": "Si2–F1", "group": "F", "length_ang": 1.611, "bond_order": 0.62, "charge": -0.58, "hydrogen_bonds_accepted": 0, "angle_from_the_leaving_atom": 76}, {"atoms": "Si2–F3", "group": "F", "length_ang": 1.635, "bond_order": 0.59, "charge": -0.59, "hydrogen_bonds_accepted": 0, "angle_from_the_leaving_atom": 176}, {"atoms": "Si2–N4", "group": "NH(Si)", "length_ang": 1.691, "bond_order": 0.81, "charge": -1.2, "hydrogen_bonds_accepted": 0, "angle_from_the_leaving_atom": 81}, {"atoms": "Si2–O8", "group": "OH", "length_ang": 1.613, "bond_order": 0.81, "charge": -0.92, "hydrogen_bonds_accepted": 0, "angle_from_the_leaving_atom": 76}]}, "the products' complex"], "barrier_at_25_C_kJ_per_mol": {"ωB97M-V": 37.3, "PBE0-D3(BJ)": 41.7, "r²SCAN-D4": 34.5, "LC-ωPBE-D3(BJ)": 41.8, "ωB97M-V in C-PCM": 42.4}}, "other_minima": [{"point": "intermediate 4", "what": "an adduct", "molecules": "Si₃H₁₀N₂OF₂ + NH₃ + 3 H₂O", "free_energy_at_25_C_kJ_per_mol": {"ωB97M-V": 15.7, "PBE0-D3(BJ)": 15.9, "r²SCAN-D4": 5.7, "LC-ωPBE-D3(BJ)": 14.3, "ωB97M-V in C-PCM": 17.7}, "energy_without_thermal_terms_by_ωB97M-V_kJ_per_mol": -46.7, "centre": "Si2", "centre's_charge": 1.86, "centre's_neighbours": [{"atoms": "Si2–N6", "group": "NH(Si), which leaves", "length_ang": 1.727, "bond_order": 0.76, "charge": -1.19, "hydrogen_bonds_accepted": 0}, {"atoms": "Si2–F1", "group": "F", "length_ang": 1.725, "bond_order": 0.47, "charge": -0.62, "hydrogen_bonds_accepted": 0, "angle_from_the_leaving_atom": 90}, {"atoms": "Si2–F3", "group": "F", "length_ang": 1.666, "bond_order": 0.55, "charge": -0.59, "hydrogen_bonds_accepted": 1, "angle_from_the_leaving_atom": 115}, {"atoms": "Si2–N4", "group": "NH(Si)", "length_ang": 1.724, "bond_order": 0.77, "charge": -1.18, "hydrogen_bonds_accepted": 0, "angle_from_the_leaving_atom": 127}, {"atoms": "Si2–O11", "group": "OH₂", "length_ang": 1.842, "bond_order": 0.46, "charge": -0.76, "hydrogen_bonds_accepted": 0, "angle_from_the_leaving_atom": 92}]}], "net_reaction": {"about": "That bond's reaction with the neutral reagent, between separate molecules in the continuum with no explicit water, each at 1 mol/L but for water, which is pure. Against eight measured equilibria, ωB97M-V's net reactions are 28 kJ/mol (109%) too favourable for the four in which HF replaces a borate's OH, and 6 (47%) off on average for the rest.", "smiles": "F[Si](F)(N[SiH3])N[SiH3] + O >> N[SiH3] + O[Si](F)(F)N[SiH3]", "free_energy_at_25_C_kJ_per_mol": {"ωB97M-V": -32.8, "PBE0-D3(BJ)": -29.5, "r²SCAN-D4": -36.4, "LC-ωPBE-D3(BJ)": -27.0, "CCSD(T)": -32.8, "ωB97M-V in C-PCM": -38.8}, "energy_without_thermal_terms_by_ωB97M-V_kJ_per_mol": -14.2}, "other_saddles_or_held_points": {"about": "These are the structures' own B3LYP-D4 energies, with no thermal terms, above the reactants' complex. None is on the paths above.", "list": [{"between": ["intermediate 1", "an adduct"], "is_a_saddle": true, "energy_kJ_per_mol": -8.5, "changing_bonds_ang": ["N–H 1.20", "N–H 1.44"]}, {"between": ["the reactants' complex", "intermediate 4"], "is_a_saddle": true, "energy_kJ_per_mol": 11.4, "changing_bonds_ang": ["Si–O 2.49"]}]}, "starts_in_the_search": 9522, "series": ["SiF–NHSiH₃, with F or NHSiH₃ on the centre, in which what changes is the number of NHSiH₃ groups on the centre", "Si(NHSiH₃)F₂–NHSiH₃ with each etchant"], "structures_ang": {"the separate cluster": ["F 1.047 -1.564 2.110", "Si 0.684 -1.222 0.575", "F 1.247 -2.531 -0.185", "N -0.971 -1.162 0.260", "Si -2.126 0.134 0.426", "N 1.510 0.198 0.194", "Si 1.306 1.330 -1.116", "H -1.381 -2.060 -0.014", "H -3.137 -0.185 1.464", "H -2.832 0.370 -0.856", "H -1.376 1.348 0.819", "H 2.313 0.393 0.799", "H 1.155 2.708 -0.588", "H 0.088 0.936 -1.858", "H 2.475 1.307 -2.031"], "the reactants' complex": ["F -1.225 0.031 -2.917", "Si -0.371 -0.782 -1.810", "F 0.210 -1.982 -2.724", "N -1.441 -1.291 -0.618", "Si -3.157 -1.560 -0.659", "N 0.949 0.081 -1.214", "Si 2.510 0.406 -1.915", "O -0.117 1.414 1.956", "N -1.650 2.368 -0.059", "O 2.651 1.234 1.513", "O -0.089 -1.293 1.993", "O 2.605 -1.613 1.549", "H -1.011 -1.408 0.315", "H -3.919 -0.384 -0.161", "H -3.490 -2.722 0.200", "H -3.565 -1.827 -2.058", "H 0.800 0.506 -0.297", "H 2.824 1.852 -1.824", "H 2.442 -0.001 -3.338", "H 3.596 -0.356 -1.250", "H -0.373 1.893 2.758", "H -0.703 1.782 1.210", "H -2.058 3.279 0.162", "H -2.429 1.746 -0.284", "H -1.113 2.491 -0.921", "H 2.740 0.257 1.501", "H 1.692 1.375 1.669", "H -0.154 -0.305 2.073", "H -0.488 -1.653 2.799", "H 2.702 -1.946 0.644", "H 1.630 -1.593 1.708"], "saddle 1": ["F 2.851 -0.106 2.011", "Si 1.555 -0.342 1.046", "F 2.303 -0.985 -0.235", "N 1.001 1.241 0.802", "Si 1.545 2.728 1.515", "N 0.629 -1.471 1.912", "Si -1.075 -1.794 1.991", "O -2.710 0.720 -0.739", "N -0.257 -3.241 -1.726", "O 0.664 1.041 -2.621", "O -0.319 -0.699 -0.758", "O -1.203 2.834 -1.672", "H 0.238 1.348 0.135", "H 0.658 3.797 0.995", "H 2.951 3.046 1.154", "H 1.462 2.693 2.997", "H 1.176 -1.983 2.607", "H -1.859 -0.546 1.844", "H -1.329 -2.368 3.337", "H -1.553 -2.775 0.988", "H -2.235 1.545 -1.008", "H -2.916 0.843 0.200", "H -1.174 -3.682 -1.830", "H 0.275 -3.825 -1.076", "H 0.208 -3.312 -2.633", "H 1.576 1.261 -2.376", "H 0.389 0.341 -1.975", "H -0.352 -1.638 -1.127", "H -1.234 -0.336 -0.753", "H -0.460 2.282 -2.025", "H -0.805 3.384 -0.980"], "intermediate 1": ["F -0.249 -0.271 -0.469", "Si -0.443 1.402 -1.022", "F -0.599 3.047 -1.502", "N -2.161 1.194 -0.905", "Si -3.023 -0.212 -0.410", "N 0.502 1.006 -2.421", "Si 1.218 -0.508 -2.819", "O 0.396 1.860 0.398", "N 1.350 -1.171 2.547", "O 0.172 -2.768 0.482", "O 2.803 0.582 0.843", "O -0.625 0.865 2.763", "H -2.727 2.003 -1.154", "H -2.778 -1.402 -1.267", "H -4.475 0.107 -0.491", "H -2.739 -0.623 0.993", "H 0.661 1.764 -3.081", "H 2.231 -0.967 -1.829", "H 1.920 -0.336 -4.121", "H 0.239 -1.614 -2.982", "H 0.953 -1.914 1.935", "H 0.511 2.820 0.471", "H 2.048 -0.626 1.994", "H 1.782 -1.579 3.381", "H 0.584 -0.512 2.807", "H -0.684 -3.177 0.681", "H -0.050 -1.916 0.051", "H 1.967 1.067 0.636", "H 3.029 0.123 0.019", "H -1.500 0.500 2.558", "H -0.310 1.254 1.912"], "saddle 2": ["F -1.453 0.093 -0.229", "Si -0.651 -0.654 1.125", "F 0.170 -1.366 2.466", "N -1.074 -2.202 0.499", "Si -1.974 -2.565 -0.930", "N 0.900 0.123 0.595", "Si 2.268 0.265 1.722", "O -1.222 3.059 1.615", "N 1.639 -1.159 -1.563", "O -0.675 1.308 -2.543", "O 0.512 2.852 -0.605", "O -1.598 0.291 2.139", "H -0.765 -3.003 1.046", "H -3.358 -2.024 -0.914", "H -2.065 -4.047 -1.020", "H -1.321 -2.075 -2.172", "H 1.271 -0.502 -0.419", "H 3.234 1.183 1.070", "H 2.902 -1.057 1.898", "H 1.856 0.844 3.018", "H -1.390 2.114 1.813", "H -0.615 3.043 0.846", "H 1.765 -2.161 -1.398", "H 0.716 1.053 0.179", "H 2.513 -0.792 -1.949", "H -1.452 1.684 -2.983", "H -1.035 0.783 -1.797", "H 1.281 3.370 -0.886", "H 0.135 2.450 -1.424", "H 0.914 -1.051 -2.278", "H -1.425 0.144 3.081"], "intermediate 2": ["F -0.841 2.770 0.910", "Si -0.421 1.191 0.696", "F -1.850 0.691 1.475", "N 0.549 0.406 1.881", "Si -0.021 -0.557 3.201", "N 1.216 1.900 -0.204", "Si 0.991 2.564 -1.861", "O 0.726 -1.547 -1.527", "N -3.028 -0.945 -1.045", "O -0.726 -3.298 0.120", "O -0.830 0.534 -0.766", "O 3.040 -0.361 -0.614", "H 1.562 0.457 1.799", "H -0.848 0.200 4.174", "H 1.181 -1.066 3.912", "H -0.818 -1.733 2.758", "H 1.637 2.607 0.409", "H 2.100 3.517 -2.105", "H -0.300 3.273 -1.940", "H 1.074 1.445 -2.817", "H 1.921 1.137 -0.265", "H 0.166 -0.745 -1.360", "H -2.784 -1.867 -0.673", "H -3.853 -0.626 -0.532", "H -3.317 -1.084 -2.016", "H -0.208 -2.709 -0.474", "H -0.859 -2.773 0.924", "H 0.676 -1.709 -2.481", "H -1.714 0.017 -0.837", "H 2.281 -0.891 -0.956", "H 3.297 -0.798 0.211"], "saddle 3": ["F -1.089 2.115 0.729", "Si -0.568 0.545 0.653", "F -1.900 0.063 1.614", "N 0.534 -0.033 1.847", "Si 0.110 -0.787 3.345", "N 1.005 1.326 -0.395", "Si 1.709 2.871 0.172", "O 0.659 -2.256 -1.426", "N -3.106 -1.657 -0.652", "O 2.912 -0.922 -0.602", "O -1.016 -0.289 -0.674", "O -0.700 0.893 -3.057", "H 1.533 0.013 1.666", "H -0.667 0.100 4.249", "H 1.388 -1.123 4.028", "H -0.660 -2.048 3.183", "H 1.734 0.591 -0.476", "H 3.093 2.979 -0.346", "H 1.730 2.874 1.648", "H 0.884 3.973 -0.360", "H 0.658 1.447 -1.356", "H 0.026 -1.527 -1.182", "H -3.038 -2.417 0.031", "H -3.924 -1.092 -0.408", "H -3.273 -2.074 -1.571", "H 2.170 -1.474 -0.955", "H 3.528 -0.826 -1.344", "H 0.597 -2.333 -2.390", "H -2.060 -0.957 -0.640", "H -0.901 0.435 -2.197", "H -1.368 1.589 -3.132"], "intermediate 3": ["F -0.044 2.576 1.134", "Si 0.173 0.940 1.085", "F -1.237 0.706 2.033", "N 1.151 0.233 2.321", "Si 0.564 -0.504 3.771", "N 1.948 1.449 0.066", "Si 1.688 2.031 -1.606", "O 0.846 -1.867 -1.402", "N -2.238 -1.612 0.178", "O -1.627 -2.010 -2.771", "O -0.339 0.178 -0.235", "O -1.965 0.742 -2.246", "H 2.159 0.174 2.191", "H -0.108 0.448 4.694", "H 1.749 -1.057 4.480", "H -0.379 -1.626 3.524", "H 2.465 2.136 0.626", "H 2.851 2.863 -1.999", "H 0.462 2.850 -1.660", "H 1.599 0.855 -2.493", "H 2.544 0.613 0.044", "H 0.481 -1.050 -0.944", "H -1.961 -2.314 0.871", "H -3.135 -1.203 0.457", "H -2.334 -2.057 -0.748", "H -0.720 -2.073 -2.396", "H -1.809 -1.044 -2.737", "H 1.563 -1.542 -1.965", "H -1.476 -0.844 0.088", "H -1.558 1.362 -2.868", "H -1.314 0.649 -1.491"], "saddle 4": ["F -0.983 2.437 1.202", "Si -0.389 0.950 0.854", "F -1.671 0.153 1.610", "N 0.782 0.318 1.940", "Si 0.501 -0.879 3.159", "N 1.346 2.296 0.053", "Si 2.613 1.536 -0.915", "O 0.743 -1.785 -1.177", "N -2.730 -1.092 -0.964", "O -1.199 -3.362 -0.054", "O -0.588 0.458 -0.651", "O -0.875 2.142 -2.674", "H 1.754 0.597 1.839", "H -0.406 -0.413 4.240", "H 1.822 -1.193 3.765", "H -0.069 -2.139 2.615", "H 0.813 2.977 -0.496", "H 3.720 2.483 -1.201", "H 2.019 1.083 -2.189", "H 3.153 0.394 -0.144", "H 1.714 2.814 0.857", "H 0.284 -0.907 -1.032", "H -2.393 -2.009 -0.605", "H -3.535 -0.778 -0.414", "H -3.010 -1.187 -1.945", "H -0.434 -2.870 -0.447", "H -1.067 -3.294 0.904", "H 0.814 -1.884 -2.137", "H -1.911 -0.398 -0.863", "H -0.737 1.507 -1.912", "H -0.080 2.046 -3.219"], "the products' complex": ["F 0.109 -1.751 -1.902", "Si -0.608 -1.149 -0.452", "F -1.381 -0.515 0.989", "N -1.269 -2.702 -0.073", "Si -2.238 -3.135 1.285", "N 2.943 -0.101 -1.654", "Si 2.410 1.428 -2.300", "O -1.279 2.614 -0.483", "N 0.642 1.807 1.445", "O -1.000 0.509 3.474", "O 0.869 -0.639 0.159", "O -1.475 0.013 -1.331", "H -1.052 -3.452 -0.726", "H -1.565 -2.922 2.594", "H -2.531 -4.591 1.167", "H -3.543 -2.424 1.343", "H 3.814 -0.082 -1.119", "H 3.331 2.034 -3.300", "H 1.095 1.212 -2.947", "H 2.274 2.370 -1.164", "H -1.377 1.693 -0.833", "H 2.996 -0.875 -2.320", "H -0.012 2.295 0.795", "H 0.163 1.625 2.343", "H -0.933 3.131 -1.226", "H -1.821 0.931 3.771", "H -1.241 0.044 2.646", "H 1.613 -0.586 -0.497", "H 0.869 0.880 1.006", "H 1.489 2.363 1.591", "H -1.290 -0.026 -2.281"], "saddle 5": ["F 0.552 -0.779 2.862", "Si -0.092 -0.235 1.490", "F -1.674 -0.263 1.902", "N -0.078 -1.327 0.199", "Si -1.314 -2.446 -0.301", "N 2.646 -0.279 0.974", "Si 3.440 -1.824 1.060", "O 0.286 1.319 1.279", "N 0.703 1.349 -1.910", "O -3.324 1.322 -0.219", "O -1.648 3.075 0.981", "O -1.919 0.886 -2.493", "H 0.771 -1.354 -0.362", "H -1.737 -3.313 0.828", "H -2.524 -1.760 -0.817", "H -0.729 -3.279 -1.377", "H 2.743 0.229 0.092", "H 3.093 -2.450 2.357", "H 4.924 -1.769 0.954", "H 2.930 -2.651 -0.061", "H -0.449 1.999 1.171", "H 0.780 1.514 -0.903", "H 1.108 2.159 -2.384", "H 1.305 0.551 -2.124", "H 2.854 0.373 1.732", "H -2.822 1.101 -1.049", "H -3.185 0.562 0.367", "H -1.403 3.767 0.347", "H -2.322 2.514 0.510", "H -0.935 1.035 -2.300", "H -1.983 -0.029 -2.805"], "intermediate 4": ["F 1.106 0.279 2.012", "Si 0.810 0.229 0.314", "F 0.498 1.866 0.344", "N 2.433 -0.278 0.031", "Si 3.618 -0.675 1.223", "N -0.561 -0.789 0.571", "Si -1.149 -1.385 2.081", "O -3.449 1.446 -0.046", "N 0.831 -1.883 -2.783", "O -1.768 2.697 1.730", "O 0.513 0.303 -1.503", "O -1.843 1.261 -2.240", "H 2.742 -0.355 -0.936", "H 4.827 -1.141 0.490", "H 3.188 -1.768 2.133", "H 4.025 0.476 2.070", "H -1.092 -1.076 -0.248", "H -2.340 -2.224 1.779", "H -1.578 -0.314 3.017", "H -0.167 -2.237 2.802", "H -2.442 1.333 -1.451", "H -2.887 1.886 0.639", "H 0.033 -2.093 -3.388", "H 0.939 -2.673 -2.141", "H 1.663 -1.862 -3.378", "H -1.870 3.661 1.718", "H -0.908 2.526 1.300", "H 0.643 -0.631 -2.060", "H -3.645 0.568 0.315", "H -0.365 0.700 -1.781", "H -1.802 2.155 -2.612"]}, "run_times": ["search by a learned potential (OrbMol-v2) plus a model of solvation (31 atoms): 1,230 s on 32 vCPUs (Intel Xeon).", "convergence of saddles, with the descents to their ends, by B3LYP-D4 in C-PCM water, in PySCF, 8 runs (31 atoms): 372 to 1,983 s each on 16 vCPUs (AMD EPYC, Intel Xeon).", "relaxation of the lowest candidates by B3LYP-D4 in C-PCM water, in PySCF, 6 runs (31 atoms): 401 to 812 s each on 16 vCPUs (AMD EPYC, Intel Xeon).", "vibrations by B3LYP-D4 in C-PCM water, in PySCF, 11 runs (31 atoms): 772 to 1,298 s each on 32 vCPUs (AMD EPYC, Intel Xeon).", "search by a learned potential (OrbMol-v2) plus a model of solvation, 3 runs (11 to 16 atoms): 67 to 433 s each on 16 vCPUs (AMD EPYC, Intel Xeon).", "relaxation of the lowest candidates by B3LYP-D4 in C-PCM water, in PySCF, 5 runs (3 to 16 atoms): 17 to 218 s each on 4 vCPUs (AMD EPYC).", "vibrations by B3LYP-D4 in C-PCM water, in PySCF (15 atoms): 170 s on 16 vCPUs (AMD EPYC).", "vibrations by B3LYP-D4 in C-PCM water, in PySCF, 4 runs (3 to 16 atoms): 7 to 267 s each on 4 vCPUs (AMD EPYC).", "search by a learned potential (OrbMol-v2) plus a model of solvation, 2 runs (3 to 7 atoms): 10 to 22 s each on 4 vCPUs (AMD EPYC).", "def2-TZVPD single points in PySCF, in four functionals in SMD water, and in ωB97M-V also in C-PCM and a vacuum, 11 runs (31 atoms): 605 to 886 s each on 8 vCPUs (AMD EPYC, Intel Xeon).", "def2-TZVPD single points in PySCF, in four functionals in SMD water, and in ωB97M-V also in C-PCM and a vacuum, 5 runs (3 to 16 atoms): 18 to 197 s each on 4 vCPUs (AMD EPYC)."]}